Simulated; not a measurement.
{"formula": "MgZnNI", "space_group": "Pnma", "property": "lattice thermal conductivity", "of": {"temperature_K": 600}, "method": {"name": "the phonons' Boltzmann equation with three-phonon, four-phonon and isotope scattering, and wave-like tunnelling between branches, on forces from r²SCAN", "program": "The DFT code, phono3py 4.13 and FourPhonon 1.3, with our own scripts for the force constants", "known_error": "In our test of r²SCAN near 300 K on 7 crystals with such strongly damped phonons, it was typically a factor of 1.4 from the measured value, and mostly too low."}, "notes": ["The crystal is taken as perfectly ordered, and any mixing of its elements on one kind of site, as in a solid solution, would usually lower the conductivity, and greatly if their masses differ widely.", "The conductivity is a mean over directions, for the perfect lattice as it is at 0 K, whether or not that survives to this temperature.", "The force constants were fitted to the forces in 86 randomly displaced supercells, with Born charges found by perturbation theory with r²SCAN.", "The strongest bonds set the cubic forces' share, which says little of a loosely held atom.", "The carriers' medians are weighted by the heat that each mode carries, and that of the free path needn't be the product of the other two. These medians follow whichever modes still carry the heat, so more scattering can raise them.", "Branches are counted from the lowest at each wavevector.", "The phonons' mesh has 441 wavevectors, and a listed mode's share of the heat is that of all its equivalent wavevectors together. The modes nearest Γ also stand for the longer waves that the mesh misses, so their shares, and those of the lowest frequencies, depend on the mesh. The four-phonon rates are sampled at random, so the lifetime and share of a mode that is scattered mostly that way can be far off.", "Tunnelling between branches is in the conductivity, and is left out of the shares of the heat and of the medians.", "Wavevectors q are in the reciprocal axes of the conventional cell.", "The values leave out spin–orbit coupling.", "The remaining notes are on the crystal's structure and ground state.", "The gap in r²SCAN is typically 20 to 30% too narrow, by our tests."], "caution": "Some of these results are doubtful; see the notes after them.", "structure": {"cell": {"a": 6.659, "b": 6.071, "c": 8.229}, "sites": [["Mg", "4c", 0.1492, 0.25, 0.3145], ["Zn", "4a", 0, 0, 0], ["N", "4c", 0.448, 0.25, 0.3738], ["I", "4c", 0.424, 0.25, 0.8762]], "relaxed_in": "r²SCAN", "starting_structure": "a calculated one, made by putting other elements into a structure from the Materials Project or the Crystallography Open Database and relaxing it with the learned potential PET-OMat"}, "values": {"conductivity_W_per_m_K": 1.4, "conductivity_by_axis_W_per_m_K": {"a": 1.6, "b": 1.6, "c": 1.1}, "isotopically_pure_conductivity_W_per_m_K": 1.4, "conductivity_in_100_nm_grains_W_per_m_K": 1.3, "conductivity_by_axis_within_one_100_nm_grain_W_per_m_K": {"a": 1.4, "b": 1.4, "c": 0.97}, "frequency_below_which_heat_is_carried_in_100_nm_grains_cm-1": {"50%": 63, "90%": 360}, "percent_of_heat_by_the_lowest_three_branches_in_100_nm_grains": 45, "lattice_thermal_diffusivity_mm2_per_s": 0.75, "isochoric_heat_capacity_MJ_per_m3_K": 1.89, "heat_carriers": {"median_free_path_nm": 4.7, "median_speed_km_per_s": 2.1, "median_lifetime_ps": 3.4, "percent_of_heat_capacity_that_carries_half_the_heat": 2.4}, "frequency_below_which_heat_is_carried_cm-1": {"50%": 48, "90%": 350}, "percent_of_heat_by_frequency_cm-1": {"0 to 100": 69, "100 to 200": 8, "200 to 300": 8, "300 to 400": 9, "400 to 500": 0, "500 to 600": 2, "over 600": 3}, "percent_of_heat_by_branch": {"1": 23, "2": 16, "3": 13, "4": 1, "5": 3, "6": 1, "7 to 48": 42}, "modes_that_carry_the_most_heat": [{"branch": 3, "at": "q = (1/7, 0, 1/7)", "equivalent_wavevectors": 4, "frequency_cm-1": 40, "speed_km_per_s": 3.9, "lifetime_ps": 9.0, "percent_of_heat": 2.3}, {"branch": 1, "at": "q = (1/7, 1/9, 1/7)", "equivalent_wavevectors": 8, "frequency_cm-1": 22, "speed_km_per_s": 2.3, "lifetime_ps": 14, "percent_of_heat": 2.3}, {"branch": 1, "at": "q = (1/7, 0, 1/7)", "equivalent_wavevectors": 4, "frequency_cm-1": 17, "speed_km_per_s": 1.9, "lifetime_ps": 32, "percent_of_heat": 2.1}, {"branch": 3, "at": "q = (1/7, 0, 0)", "equivalent_wavevectors": 2, "frequency_cm-1": 30, "speed_km_per_s": 3.8, "lifetime_ps": 12, "percent_of_heat": 2.0}, {"branch": 2, "at": "q = (0, 0, 1/7)", "equivalent_wavevectors": 2, "frequency_cm-1": 16, "speed_km_per_s": 2.6, "lifetime_ps": 33, "percent_of_heat": 1.9}, {"branch": 3, "at": "q = (0, 0, 1/7)", "equivalent_wavevectors": 2, "frequency_cm-1": 22, "speed_km_per_s": 3.7, "lifetime_ps": 16, "percent_of_heat": 1.9}, {"branch": 2, "at": "q = (1/7, 0, 0)", "equivalent_wavevectors": 2, "frequency_cm-1": 18, "speed_km_per_s": 2.5, "lifetime_ps": 24, "percent_of_heat": 1.6}, {"branch": 1, "at": "q = (1/7, 0, 0)", "equivalent_wavevectors": 2, "frequency_cm-1": 14, "speed_km_per_s": 1.9, "lifetime_ps": 40, "percent_of_heat": 1.6}], "heat_capacity_weighted_anharmonic_linewidth_percent_of_frequency": 6.3, "cubic_forces_at_classical_thermal_displacements_percent_of_harmonic": 24, "four_phonon_percent_of_heat_carrying_phonons_scattering": 21, "tunnelling_percent_of_conductivity": 22}, "ground_state": {"method": "r²SCAN", "program": "dft", "energy_above_hull_meV_per_atom": 2, "magnetic_order": "none"}, "notes_on_the_results": {"notes": ["The conductivity would be 25% higher without four-phonon scattering, and 1% lower in the relaxation-time approximation.", "Our own correction for the longest sound waves, which phono3py's mesh samples poorly, gives 9% of the conductivity.", "The grains' walls are taken to scatter every phonon. The conductivity in grains includes 0.32 W/(m K) of tunnelling, which was calculated again with the walls' scattering added to the modes' widths. The values by axis within one grain include tunnelling.", "Tunnelling isn't calculated again for the mean values without four-phonon scattering and with one isotope of each element, but is held at 0.32 W/(m K).", "By the fitted force constants, the lowest optical mode at Γ is 53 cm⁻¹, moving the atoms mostly along b, with 56% of its kinetic energy on I and 40% on Zn; and the lowest mode of the waves that double the cell, at q = (1/2, 0, 0), is 39 cm⁻¹, with 78% of its kinetic energy on I and 13% on Zn. Under 40 cm⁻¹ the fit can be off by tens of cm⁻¹, and can hide a weak instability. A mode can be low because its atoms are heavy, so these shares needn't show which atom is held most loosely.", "At 600 K its phonons are strongly damped. Heat then also shifts their frequencies, which is left out, and can change the value by a third or more.", "A separate calculation of its harmonic spectrum, by frozen waves, found no imaginary mode at its own wavevectors."]}, "run_times": {"this_property": ["Drawing of randomly displaced supercells: 2 s on 4 vCPUs (AMD EPYC).", "r²SCAN single point, 70 runs: from 7 s (48 atoms, 2×2×2 k-mesh) to 47 s (80 atoms, 2×2×2 k-mesh) on 16 vCPUs, summing to 22 min.", "r²SCAN single point, 20 runs: from 20 s to 39 s (both of those: 48 atoms, 4 k-points) on 4 vCPUs (Intel Xeon), summing to 9.6 min.", "r²SCAN DFPT permittivity and Born charges with their ground state (16 atoms, 36 k-points, further k-points of its own for the field's response): 32 s on 16 vCPUs (Intel Xeon).", "phono3py and FourPhonon, phonon Boltzmann transport with three-phonon scattering and randomly sampled four-phonon processes, after a fit of force constants to given forces (16 atoms, 441 three-phonon q-points): 3.3 min on 16 vCPUs (AMD EPYC).", "Together these used 7.6 vCPU-hours."]}}